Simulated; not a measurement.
{"formula": "Sc2Mn3Ru", "space_group": "P6_3/mmc", "property": "relaxed structure and formation energy", "method": {"name": "r²SCAN", "program": "dft", "known_error": "On magnetic metals in our tests, it missed measured formation enthalpies by 0.08 eV per atom and volumes by 2% on average. Its competing phases and elements may have used any of our builds. Put on one zero, their energies agreed within 0.13 meV per atom in nine of ten, but about one magnetic run in fifty ended in another state."}, "notes": ["A learned potential took the relaxation's first steps, and DFT finished it. No distortion of lower symmetry was looked for, except any that an order of spins or orbitals brings, so the crystal may be unstable against one.", "The hull is built from a list of measured and predicted phases of these elements, in the same method. Most of those were relaxed by a learned potential and then loosely by DFT, which in a few left the potential's cell as it was.", "In our tests the cohesive energies of 22 transition metals missed by 0.4 eV per atom on average, and a compound carries its elements' errors in proportion.", "The states at the Fermi level are averaged over about 0.1 eV.", "The formation energy is relative to hcp Sc (ferromagnetic in r²SCAN, unlike the real metal; the moments lower that metal by about 40 meV per Sc atom), antiferromagnetic δ-Mn (lower in r²SCAN than its usual form) and hcp Ru.", "Our list of phases has no other structure of this formula, so none was compared.", "A non-collinear magnetic order, of which none was calculated, may be lower.", "r²SCAN can give a metal moments that are too large, or that the real one lacks, and can choose the wrong order.", "r²SCAN's large moments on Mn made several metals' volumes over 5% too large in our tests."], "caution": "Some of these results are doubtful; see the notes after them.", "structure": {"cell": {"a": 5.121, "c": 8.595}, "sites": [["Sc", "4f", "1/3", "2/3", 0.0616], ["Mn", "6h", 0.8302, 0.6604, 0.25], ["Ru", "2a", 0, 0, 0]], "relaxed_in": "r²SCAN", "before_relaxation": {"source": "a calculated one from the Alexandria database", "space_group": "P6_3/mmc", "cell": {"a": 4.877, "c": 8.46}, "sites": [["Sc", "4f", "1/3", "2/3", 0.0658], ["Mn", "6h", 0.8238, 0.6476, 0.25], ["Ru", "2a", 0, 0, 0]]}}, "values": {"formation_energy_eV_per_atom": -0.274, "energy_above_hull_meV_per_atom": 3, "cohesive_energy_eV_per_atom": 4.28, "band_gap_eV": 0.0, "states_at_fermi_level_per_eV_per_atom": 0.61, "unenhanced_sommerfeld_coefficient_mJ_per_K2_per_mol_of_atoms": 1.44, "density_g_per_cm3": 6.05, "volume_Å3_per_atom": 16.27, "magnetic_order": "antiferromagnetic", "kind_of_order_is_decided_in_this_method": false, "net_moment_μB_per_formula_unit": 0.0, "dimensions_of_bonding": 3, "is_polar": false, "nearest_neighbours_Å": {"Mn–Mn": 2.51, "Mn–Ru": 2.62, "Sc–Ru": 3.0}, "neighbours": {"Sc": "3 Ru at 3.00 Å, 9 Mn (6 at 3.03 and 3 at 3.05 Å) and 4 Sc (3 at 3.14 and 1 at 3.24 Å)", "Mn": "4 Mn (2 at 2.51 and 2 at 2.61 Å), 2 Ru at 2.62 Å and 6 Sc (4 at 3.03 and 2 at 3.05 Å) [icosahedron]", "Ru": "6 Mn at 2.62 Å and 6 Sc at 3.00 Å [icosahedron]"}, "lowest_mixture_of_other_formulas": [{"formula": "Sc6Mn23", "space_group": "Fm-3m", "share_of_atoms": 0.597, "formation_energy_eV_per_atom": -0.098, "structure_is_by_analogy": true}, {"formula": "Sc6MnRu5", "space_group": "Immm", "share_of_atoms": 0.321, "formation_energy_eV_per_atom": -0.535, "structure_is_from": "Alexandria"}, {"formula": "Sc3Ru2", "space_group": "I4/mmm", "share_of_atoms": 0.082, "formation_energy_eV_per_atom": -0.564, "structure_is_by_analogy": true}], "energy_above_that_mixture_meV_per_atom": 3}, "notes_on_the_results": {"notes": ["The magnetic order is undecided, since the lowest states are too close to rank with confidence.", "In its magnetic order, a distortion strains the crystal by up to 2.7% and shifts atoms by up to 0.08 Å, which is averaged out in the structure that is given."]}, "run_times": {"relaxation_and_ground_state": ["The learned potential PET-OMat, first guess at the structure, which DFT may not use (12 atoms): 7 s on 4 vCPUs (AMD EPYC).", "r²SCAN single point, 2 runs (12 atoms, spin-polarised): 33 s (75 k-points) and 44 s (245 k-points, light settings) on 4 vCPUs (Intel Xeon).", "r²SCAN relaxation, 7 runs (spin-polarised): from 15 s (12 atoms, 245 k-points, 4 steps) to 86 s (24 atoms, 90 k-points, 7 steps) on 16 vCPUs, summing to 6.2 min.", "r²SCAN single point, 4 runs (12 atoms, spin-polarised, light settings): from 20 s to 43 s (both of those: 245 k-points) on 4 vCPUs (Intel Xeon), summing to 2.1 min.", "r²SCAN single point, 22 runs (spin-polarised): from 9 s (12 atoms, 245 k-points, light settings) to 2.4 min (12 atoms, 600 k-points) on 16 vCPUs, summing to 12 min.", "r²SCAN single point with band energies (12 atoms, 600 k-points, bands at 193 k-points, spin-polarised): 48 s on 16 vCPUs (AMD EPYC).", "Together these used 5.3 vCPU-hours."]}}